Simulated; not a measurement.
{"formula": "Ag2F", "space_group": "P-3m1", "property": "surface energy and work function", "of": {"face": "(0 1 -1 1)", "termination": "Ag2F, with Ag2F at 2.36 Å beneath it as cut"}, "method": {"name": "r²SCAN on a slab", "program": "dft", "known_error": "In our r²SCAN tests, work functions were 0.2 eV too low on average and up to 0.7 (37 faces of 16 crystals), and five elements' mean surface energies within 21% of measurement; compounds' are untested."}, "notes": ["The surface stress is rough: in our test on one face of a metal, it went from 0.8 to 1.9 N/m with the mesh and the thickness.", "The cut breaks 26.6 Ag–Ag (2.81 to 2.99 Å) and 10.6 Ag–F (2.46 Å) bonds per nm², for the two new faces together.", "The slab is bare and stoichiometric. A learned potential (PET-OMat) chose its cut and starting positions, from which r²SCAN relaxed it. A reconstruction may have been missed, and no other thickness was tried."], "structure": {"cell": {"a": 2.995, "c": 5.723}, "sites": [["Ag", "2d", "1/3", "2/3", 0.3068], ["F", "1a", 0, 0, 0]], "relaxed_in": "r²SCAN", "starting_structure": "a measured one from the Crystallography Open Database", "slab": {"atoms": 21, "thickness_A": 16.5, "surface_cell": {"a": 2.99, "b": 6.46, "gamma": 103.4}}}, "values": {"surface_energy_J_per_m2": 0.61, "work_function_eV": 4.61, "tensile_surface_stress_averaged_over_directions_N_per_m": 1.8, "outer_atoms_move_out_from_slab_middle_A": {"Ag": -0.02, "F": 0.12}}, "ground_state": {"method": "r²SCAN", "program": "dft", "energy_above_hull_meV_per_atom": 0, "magnetic_order": "none"}, "run_times": {"this_property": ["The learned potential PET-OMat, first guess at the structure, which DFT may not use (3 atoms): 15 s on 4 vCPUs (Intel Xeon).", "The learned potential PET-OMat, screening and relaxations of candidate slabs, 3 runs (at most 112 atoms): from 23 s (1 face) to 2.2 min (13 faces) on 16 vCPUs (Intel Xeon), summing to 3.1 min.", "r²SCAN relaxation in a fixed cell, 4 runs (cell with vacuum): from 21 s (18 atoms, 91 k-points, 5 steps) to 52 s (36 atoms, 49 k-points, 4 steps) on 16 vCPUs (AMD EPYC), summing to 2.2 min.", "r²SCAN single point, 6 runs: from 17 s (6 atoms, 2,508 k-points) to 1.8 min (36 atoms, 100 k-points, cell with vacuum) on 16 vCPUs (AMD EPYC), summing to 4.4 min.", "r²SCAN single point, 2 runs (3 atoms): 45 s (4,750 k-points) and 46 s (4,788 k-points) on 4 vCPUs (AMD EPYC).", "Together these used 2.7 vCPU-hours.", "These runs were for 4 cuts of its faces together."]}}